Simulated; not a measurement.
{"formula": "NaNbO2F2", "space_group": "P2_1/c", "property": "infrared spectrum", "method": {"name": "r²SCAN, from the harmonic vibrations at Γ and the Born charges", "program": "dft", "known_error": "In our tests of r²SCAN on 200 measured infrared and Raman lines of 41 crystals, half of the frequencies were within 1.6% and nine in ten within 7%, soft ones worst, but no intensity was compared with a measurement."}, "notes": ["By symmetry, the optical modes are 18Ag + 18Bg, seen in Raman spectra alone; and 17Au + 16Bu, seen in infrared spectra alone.", "Only a few kinds of bond are examined in naming a mode's motion, so it may also stretch others.", "The lines are at their harmonic, transverse frequencies. Stability away from Γ wasn't calculated. Intensities are areas, averaged over directions and for a mole of the formula as it's written. A relative one has the largest as 100, and is null where symmetry forbids the line. Brackets give the direction of the field that is absorbed. Only the main shares of the kinetic energy are given.", "The remaining notes are on the crystal's structure and ground state.", "In a wide-gap oxide of Ti, V, Nb, Ta, Mo or W, the gap in r²SCAN is typically 0 to 15% below the measured edge of absorption, by our tests."], "structure": {"cell": {"a": 7.939, "b": 5.383, "c": 7.599, "beta": 101.64}, "sites": [["Na", "4e", 0.1444, 0.2239, 0.3748], ["Nb", "4e", 0.3447, 0.7309, 0.1789], ["O", "4e", 0.3224, 0.648, 0.9435], ["O", "4e", 0.4549, 0.0671, 0.7906], ["F", "4e", 0.1198, 0.5576, 0.1886], ["F", "4e", 0.1903, 0.0267, 0.1176]], "relaxed_in": "r²SCAN", "starting_structure": "a calculated one from the Materials Project"}, "values": {"infrared_active_lines": 33, "strongest_line_cm-1": 641, "its_intensity_km_per_mol": 1737, "total_intensity_km_per_mol": 5754, "highest_polar_longitudinal_frequency_cm-1": 933, "lines": [{"frequency_cm-1": 52, "symmetry": "Ag", "relative_intensity": null, "raman_active": true, "kinetic_energy": "F 41%, Na 37%, Nb 15%"}, {"frequency_cm-1": 70, "symmetry": "Bg", "relative_intensity": null, "raman_active": true, "kinetic_energy": "Nb 34%, F 31%, Na 20%"}, {"frequency_cm-1": 82, "symmetry": "Au (∥ b)", "relative_intensity": 0, "raman_active": false, "kinetic_energy": "F 50%, Na 27%, O 16%"}, {"frequency_cm-1": 88, "symmetry": "Bg", "relative_intensity": null, "raman_active": true, "kinetic_energy": "F 55%, Nb 24%, O 16%"}, {"frequency_cm-1": 92, "symmetry": "Ag", "relative_intensity": null, "raman_active": true, "kinetic_energy": "Nb 50%, F 35%"}, {"frequency_cm-1": 94, "symmetry": "Bu (⊥ b)", "relative_intensity": 5, "raman_active": false, "kinetic_energy": "F 66%, Na 28%"}, {"frequency_cm-1": 102, "symmetry": "Ag", "relative_intensity": null, "raman_active": true, "kinetic_energy": "Nb 52%, O 25%"}, {"frequency_cm-1": 106, "symmetry": "Au (∥ b)", "relative_intensity": 2, "raman_active": false, "kinetic_energy": "F 66%, Na 17%"}, {"frequency_cm-1": 114, "symmetry": "Bg", "relative_intensity": null, "raman_active": true, "kinetic_energy": "Na 44%, F 35%, O 17%"}, {"frequency_cm-1": 132, "symmetry": "Bu (⊥ b)", "relative_intensity": 4, "raman_active": false, "kinetic_energy": "F 49%, Na 35%"}, {"frequency_cm-1": 154, "symmetry": "Ag", "relative_intensity": null, "raman_active": true, "kinetic_energy": "F 38%, O 37%"}, {"frequency_cm-1": 154, "symmetry": "Ag", "relative_intensity": null, "raman_active": true, "kinetic_energy": "F 36%, Na 26%, Nb 23%"}, {"frequency_cm-1": 156, "symmetry": "Au (∥ b)", "relative_intensity": 1, "raman_active": false, "kinetic_energy": "Na 62%, Nb 17%"}, {"frequency_cm-1": 160, "symmetry": "Bu (⊥ b)", "relative_intensity": 6, "raman_active": false, "kinetic_energy": "Na 37%, F 30%, Nb 23%"}, {"frequency_cm-1": 166, "symmetry": "Ag", "relative_intensity": null, "raman_active": true, "kinetic_energy": "Na 74%"}, {"frequency_cm-1": 171, "symmetry": "Bg", "relative_intensity": null, "raman_active": true, "kinetic_energy": "Na 48%, O 27%"}, {"frequency_cm-1": 177, "symmetry": "Bg", "relative_intensity": null, "raman_active": true, "kinetic_energy": "Na 48%, Nb 28%, F 21%"}, {"frequency_cm-1": 181, "symmetry": "Bu (⊥ b)", "relative_intensity": 1, "raman_active": false, "kinetic_energy": "Na 45%, F 26%, O 17%"}, {"frequency_cm-1": 183, "symmetry": "Ag", "relative_intensity": null, "raman_active": true, "kinetic_energy": "Na 71%"}, {"frequency_cm-1": 186, "symmetry": "Au (∥ b)", "relative_intensity": 0, "raman_active": false, "kinetic_energy": "Na 39%, F 31%, O 20%"}, {"frequency_cm-1": 188, "symmetry": "Bg", "relative_intensity": null, "raman_active": true, "kinetic_energy": "Nb 40%, O 36%, F 18%"}, {"frequency_cm-1": 192, "symmetry": "Bu (⊥ b)", "relative_intensity": 4, "raman_active": false, "kinetic_energy": "Na 82%"}, {"frequency_cm-1": 195, "symmetry": "Ag", "relative_intensity": null, "raman_active": true, "kinetic_energy": "F 32%, Nb 27%, O 24%"}, {"frequency_cm-1": 205, "symmetry": "Au (∥ b)", "relative_intensity": 0, "raman_active": false, "kinetic_energy": "Na 52%, Nb 19%, F 17%"}, {"frequency_cm-1": 218, "symmetry": "Au (∥ b)", "relative_intensity": 1, "raman_active": false, "kinetic_energy": "O 37%, F 36%"}, {"frequency_cm-1": 218, "symmetry": "Bg", "relative_intensity": null, "raman_active": true, "kinetic_energy": "Na 41%, F 37%"}, {"frequency_cm-1": 221, "symmetry": "Bu (⊥ b)", "relative_intensity": 7, "raman_active": false, "kinetic_energy": "Nb 37%, O 36%, F 24%"}, {"frequency_cm-1": 224, "symmetry": "Ag", "relative_intensity": null, "raman_active": true, "kinetic_energy": "O 47%, F 39%"}, {"frequency_cm-1": 225, "symmetry": "Au (∥ b)", "relative_intensity": 6, "raman_active": false, "kinetic_energy": "O 37%, Nb 30%, F 26%"}, {"frequency_cm-1": 230, "symmetry": "Bg", "relative_intensity": null, "raman_active": true, "kinetic_energy": "F 57%, Na 35%"}, {"frequency_cm-1": 248, "symmetry": "Au (∥ b)", "relative_intensity": 4, "raman_active": false, "kinetic_energy": "Na 41%, F 28%, O 27%"}, {"frequency_cm-1": 252, "symmetry": "Bg", "relative_intensity": null, "raman_active": true, "kinetic_energy": "F 46%, Na 30%"}, {"frequency_cm-1": 254, "symmetry": "Bu (⊥ b)", "relative_intensity": 1, "raman_active": false, "kinetic_energy": "F 51%, O 35%"}, {"frequency_cm-1": 259, "symmetry": "Au (∥ b)", "relative_intensity": 2, "raman_active": false, "kinetic_energy": "O 47%, Nb 32%"}, {"frequency_cm-1": 271, "symmetry": "Ag", "relative_intensity": null, "raman_active": true, "kinetic_energy": "F 69%, Na 22%"}, {"frequency_cm-1": 272, "symmetry": "Bu (⊥ b)", "relative_intensity": 7, "raman_active": false, "kinetic_energy": "F 42%, Na 27%, O 17%"}, {"frequency_cm-1": 288, "symmetry": "Ag", "relative_intensity": null, "raman_active": true, "kinetic_energy": "F 61%, Na 22%"}, {"frequency_cm-1": 288, "symmetry": "Au (∥ b)", "relative_intensity": 5, "raman_active": false, "kinetic_energy": "F 79%"}, {"frequency_cm-1": 293, "symmetry": "Bg", "relative_intensity": null, "raman_active": true, "kinetic_energy": "F 67%"}, {"frequency_cm-1": 295, "symmetry": "Bu (⊥ b)", "relative_intensity": 11, "raman_active": false, "kinetic_energy": "O 46%, F 28%, Nb 19%"}, {"frequency_cm-1": 317, "symmetry": "Au (∥ b)", "relative_intensity": 0, "raman_active": false, "kinetic_energy": "O 50%, F 38%"}, {"frequency_cm-1": 318, "symmetry": "Bu (⊥ b)", "relative_intensity": 7, "raman_active": false, "kinetic_energy": "O 47%, F 39%"}, {"frequency_cm-1": 327, "symmetry": "Ag", "relative_intensity": null, "raman_active": true, "kinetic_energy": "O 80%, F 15%"}, {"frequency_cm-1": 337, "symmetry": "Bg", "relative_intensity": null, "raman_active": true, "kinetic_energy": "O 65%, F 18%"}, {"frequency_cm-1": 345, "symmetry": "Au (∥ b)", "relative_intensity": 27, "raman_active": false, "kinetic_energy": "O 50%, Nb 34%"}, {"frequency_cm-1": 356, "symmetry": "Ag", "relative_intensity": null, "raman_active": true, "kinetic_energy": "O 63%, F 19%, Nb 17%"}, {"frequency_cm-1": 365, "symmetry": "Bu (⊥ b)", "relative_intensity": 3, "raman_active": false, "kinetic_energy": "O 83%"}, {"frequency_cm-1": 365, "symmetry": "Bg", "relative_intensity": null, "raman_active": true, "kinetic_energy": "O 81%"}, {"frequency_cm-1": 380, "symmetry": "Bg", "relative_intensity": null, "raman_active": true, "kinetic_energy": "O 59%, Nb 26%", "motion": "stretches Nb–O"}, {"frequency_cm-1": 411, "symmetry": "Ag", "relative_intensity": null, "raman_active": true, "kinetic_energy": "O 58%, F 30%"}, {"frequency_cm-1": 425, "symmetry": "Au (∥ b)", "relative_intensity": 1, "raman_active": false, "kinetic_energy": "O 60%, Nb 34%"}, {"frequency_cm-1": 428, "symmetry": "Bu (⊥ b)", "relative_intensity": 9, "raman_active": false, "kinetic_energy": "F 58%, O 38%"}, {"frequency_cm-1": 438, "symmetry": "Bg", "relative_intensity": null, "raman_active": true, "kinetic_energy": "F 70%, O 27%"}, {"frequency_cm-1": 446, "symmetry": "Au (∥ b)", "relative_intensity": 10, "raman_active": false, "kinetic_energy": "F 86%"}, {"frequency_cm-1": 447, "symmetry": "Ag", "relative_intensity": null, "raman_active": true, "kinetic_energy": "F 72%, O 19%"}, {"frequency_cm-1": 457, "symmetry": "Bu (⊥ b)", "relative_intensity": 8, "raman_active": false, "kinetic_energy": "F 40%, Nb 37%, O 23%"}, {"frequency_cm-1": 479, "symmetry": "Bu (⊥ b)", "relative_intensity": 17, "raman_active": false, "kinetic_energy": "F 76%"}, {"frequency_cm-1": 481, "symmetry": "Bg", "relative_intensity": null, "raman_active": true, "kinetic_energy": "F 60%, Nb 19%, O 19%"}, {"frequency_cm-1": 486, "symmetry": "Bg", "relative_intensity": null, "raman_active": true, "kinetic_energy": "F 42%, Nb 36%, O 21%"}, {"frequency_cm-1": 514, "symmetry": "Au (∥ b)", "relative_intensity": 3, "raman_active": false, "kinetic_energy": "F 75%, Nb 23%"}, {"frequency_cm-1": 560, "symmetry": "Ag", "relative_intensity": null, "raman_active": true, "kinetic_energy": "F 65%, Nb 19%, O 16%"}, {"frequency_cm-1": 573, "symmetry": "Ag", "relative_intensity": null, "raman_active": true, "kinetic_energy": "O 85%", "motion": "stretches Nb–O"}, {"frequency_cm-1": 579, "symmetry": "Au (∥ b)", "relative_intensity": 64, "raman_active": false, "kinetic_energy": "O 95%", "motion": "stretches Nb–O"}, {"frequency_cm-1": 641, "symmetry": "Bu (⊥ b)", "relative_intensity": 100, "raman_active": false, "kinetic_energy": "O 91%", "motion": "stretches Nb–O"}, {"frequency_cm-1": 656, "symmetry": "Ag", "relative_intensity": null, "raman_active": true, "kinetic_energy": "O 87%", "motion": "stretches Nb–O"}, {"frequency_cm-1": 723, "symmetry": "Bg", "relative_intensity": null, "raman_active": true, "kinetic_energy": "O 80%, Nb 17%", "motion": "stretches Nb–O"}, {"frequency_cm-1": 886, "symmetry": "Bu (⊥ b)", "relative_intensity": 15, "raman_active": false, "kinetic_energy": "O 93%", "motion": "stretches Nb–O"}, {"frequency_cm-1": 916, "symmetry": "Au (∥ b)", "relative_intensity": 0, "raman_active": false, "kinetic_energy": "O 91%", "motion": "stretches Nb–O"}, {"frequency_cm-1": 938, "symmetry": "Bg", "relative_intensity": null, "raman_active": true, "kinetic_energy": "O 95%", "motion": "stretches Nb–O"}]}, "ground_state": {"method": "r²SCAN", "program": "dft", "energy_above_hull_meV_per_atom": 0, "magnetic_order": "none"}, "notes_on_the_results": {"notes": ["The Born charges, as means over directions and each element's atoms, are 1.19 for Na, 6.17 for Nb, −2.41 for O and −1.27 for F. A line's dipole needn't follow from the mean Born charges, since their principal values run from 4.52 to 7.41 for Nb, from −5.29 to −0.73 for O and from −2.18 to −0.76 for F."]}, "run_times": {"this_property": ["r²SCAN DFPT Γ-point phonons, permittivity and Born charges with their ground state (24 atoms, 32 k-points, further k-points of its own for the field's response): 47 s on 16 vCPUs (AMD EPYC)."]}}